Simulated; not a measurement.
{"formula": "Sc2CoRu", "space_group": "Fm-3m", "property": "Bader charges", "method": {"name": "r²SCAN, with Bader's analysis of the density", "program": "our DFT code", "known_error": "In our tests on over 100 crystals, our DFT code's and VASP's mean charges of an element differed by 0.01 e in the median, and by about 0.3 e at most, in perchlorates, where our DFT code's match a calculation with all the electrons."}, "notes": ["A Bader charge is not an oxidation state: in a salt it's usually smaller, and in an alloy it also counts how the atoms share the space.", "Our own script averages the atoms' charges, and gives any maximum of the density on a bond between two like atoms of a non-metal or metalloid to those atoms.", "Electrons between the atoms, as in an electride, count as an atom's unless the density has a maximum there.", "The remaining notes are on the crystal's structure and ground state.", "r²SCAN puts the magnetic metals Cr, Fe and Co too low in energy beside many of their compounds, so one that has been made can seem unstable, most of all where that element is among its competing phases.", "r²SCAN can give a metal moments that are too large, or that the real one lacks, and can choose the wrong order."], "values": {"mean_charges_e": {"Sc": 1.46, "Co": -1.06, "Ru": -1.86}, "mean_basin_volumes_Å3": {"Sc": 10.4, "Co": 18.6, "Ru": 24.7}}, "structure": {"cell": {"a": 6.348}, "sites": [["Sc", "8c", 0.25, 0.25, 0.25], ["Co", "4a", 0, 0, 0], ["Ru", "4b", 0.5, 0.5, 0.5]], "relaxed_in": "r²SCAN", "starting_structure": "a calculated one from the Open Quantum Materials Database"}, "ground_state": {"method": "r²SCAN", "program": "our DFT code", "energy_above_hull_meV_per_atom": 24, "magnetic_order": "antiferromagnetic"}, "run_times": {"this_property": ["Our DFT code, r²SCAN single point with Bader charges, 2 runs (8 atoms, 864 k-points, spin-polarised): 22 to 31 s each on 16 vCPUs (AMD EPYC)."]}}